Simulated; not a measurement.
{"title": "GeI₂ leaving (*Ge)₂GeI₂, on Ge(100)-(2×1), with one H on each dimer atom (after 1 HI)", "sort": "desorption of a product", "process": "chemical etching, by neutral molecules or atoms in a vacuum, with no ions, light or solvent", "equation": "(*Ge)₂GeI₂ → the surface without it + GeI₂(g)", "notation": "A star marks an atom that is bound to the rest of the solid, a dot a dangling bond, and (g) one molecule or atom in the gas.", "surface": "Ge(100)-(2×1), with one H on each dimer atom. On the reacting Ge atom, I took the place of H. The surface had already been through (*Ge)₂(*GeH)GeI + HI(g) → (*Ge)₂GeI₂ + *GeH₂. Each earlier step gave the lowest such product that a search found, whatever its barrier.", "series": [{"series": "A surface atom desorbs with its end groups (the atom's end groups: I₂; the atom's bonds to the solid: 2; the earlier steps: 1 × HI; what leaves with it: I₂)", "what_changes": "the surface and its site", "here": "Ge(100)-(2×1), with one H on each dimer atom; site 1; (*Ge)₂GeI₂"}, {"series": "A surface atom desorbs with its end groups (the surface: Ge(100)-(2×1), with one H on each dimer atom; the site: 1; the atom's end groups: X₂; the atom's bonds to the solid: 2; the earlier steps: 1 × HX; what leaves with it: X₂)", "what_changes": "the halogen X", "here": "I"}], "method": {"slab": "The slab was cut from the bulk crystal, with 7 atomic layers and an H-capped back. The lowest 2 layers and their H are held. For this record DFT relaxed all but the 32 held atoms of the slab's 82 (Ge₅₆H₂₄I₂), in a periodic cell of 11.31 by 11.31 Å at 90° (1.28 nm²) that is 25 Å high. The cell's sides and the held atoms' places were set beforehand, with our DFT code, another plane-wave PAW code.", "dft": "Plane-wave PAW DFT in VASP 6.6.1, with a cutoff of 500 eV, a 2×2 mesh of k-points shifted from Γ by 0.5 and 0.5 of a step, Gaussian smearing of 0.01 eV and a dipole correction. Each gas is one molecule in a box, at the same cutoff. The PAW datasets are VASP's Ge_GW, Ge_d, H_GW and I, whose projectors are applied in real space on slabs. Of an element's two, the one with the d shell as valence is for its atoms in the bonds that the search named, those that leave, those bound to N, O or F before the step, and a gas's. Structures were converged on r²SCAN+rVV10's own forces, to 0.045 eV/Å unless a doubt says otherwise, by our optimiser, in which a learned potential only chooses the next point. Each energy is then a single point from a fresh start, with its total moment held at a whole number. Where a closed shell on a slab had orbitals that polarise easily, or a narrow gap, a start with opposed moments was tried too, and a triplet if that won, if the gap was narrow or, in r²SCAN+rVV10, if one atom had filled and empty levels close together. A molecule with a small gap was tried at other total moments. Other methods began from r²SCAN+rVV10's moments, and on a slab kept an open shell's total. The lowest state is given, and that search can miss a lower one. The values in HSE06-D3(BJ), rev-vdW-DF2 and RPBE are such single points on r²SCAN+rVV10's structures, and not those methods' own minima or saddles. RPBE has no dispersion term, so can put a state that dispersion binds, as it does a large adsorbed molecule, far too high. Short launches in RPBE start each run, seed its spins, and print the charges of r²SCAN+rVV10's orbitals, which they then hold still. Their energies and forces, of which VASP can warn, aren't used. HSE06's exact exchange is on VASP's coarser grid (PRECFOCK = Fast), which by an estimate puts about 1% of such cases off by 0.02 to 0.05 eV, or over 10% of a small value.", "search": "Paths were searched with the potential PET-MAD (PET-MAD-S 1.6, learned from r²SCAN without spin), with D3(BJ) added. From 2 choices of reacting atoms it relaxed 80 poses with the bonds half made, tried to climb from 7 of them to saddles, and drove the bonds from 10 other starts, and found 10 paths, repeats included. The choices were of these sorts: directly; with its two neighbours drawn together. One of the lowest paths was then tried in DFT. Each saddle has a negative curvature in DFT, and was followed down on both sides. A lower path, or another reaction altogether, may exist. Beside those counts, a second search from 26 new starts, with another learned potential, offered DFT two further paths. The path that is given came from it. The lowest product was also sought by a second search, from new starts.", "zero_point_terms": "They are harmonic, from the vibrations of 13 atoms at and around the reacting bonds, with all the others held. DFT's are from central differences of 0.03 Å, which soften the turning of an X–H, so that a free H₂'s or HF's reads up to about 200i cm⁻¹. "}, "known_errors": ["Against seven measured activation energies of eliminations from silanes, halodisilanes and germanes in the gas, r²SCAN+rVV10 with zero-point terms was off by 0.18 eV on average (8%), and missed our mark on the changes between like reactions (0.28 eV off, or about 100% of their mean size). On those molecules ωB97M-V (7%) and CCSD(T) (5%) met our marks. Taking SiF₂, SiCl₂, GeCl₂ or GeBr₂ out of a whole dimer on a perfect (100) terrace needed about twice the energy that their measured desorption temperatures imply (2.1 eV or 93% more, for an assumed prefactor of 10¹⁴ per second), which missed our mark, so a real face probably loses them by another route. These checks, and any counts of repeated searches, are from calculations in our DFT code, another code. The quickest 26 of 28 steps that were searched afresh in both codes had the same sort of outcome, though in one a search found only a part of the path. Their r²SCAN+rVV10 barriers and other energies differed by a mean 0.018 eV (under 2%), and by at most 0.05 eV but for two reaction energies (0.13 and 0.28 eV), whose searches probably found different products. The other 2 weren't compared.", "In a random 44 steps with a whole barrier, a harder search from another seed moved that by a mean 0.04 eV (3%), and lowered no highest saddle by over 0.05 eV, but in two it found only a barrier 0.3 or 0.5 eV (5 or 48%) higher. Of eight with a partial or stray path, it lowered one by 1.05 eV (75% of those barriers' mean). Of 11 with no barrier, it gave a saddle in one. ", "Energies are electronic ones, extrapolated to no smearing, with no zero-point, thermal or entropy terms and no spin–orbit coupling. They hold for this slab and coverage, and the slab's size wasn't varied for this case.", "A surface that earlier steps prepared may not be in its lowest form. "], "doubts": ["Some of these results are doubtful; see the notes after them."], "reacting_bonds": {"mechanism_searched": "The reacting Ge atom and its I₂ are drawn away from every atom that holds them.", "site_and_mechanism": "with its two neighbours drawn together", "bonds_to_break": ["Ge49–Ge41", "Ge49–Ge42"], "pairs_that_the_search_drew_together": ["Ge41–Ge42"]}, "outcome": "One saddle was found on the path. The step's largest rise is from the surface before the step to the products apart.", "values": [{"quantity": "barrier", "definition": "The energy of the saddle less that of the surface before the step.", "eV": {"r²SCAN+rVV10": 1.74, "HSE06-D3(BJ)": 1.9, "rev-vdW-DF2": 1.16, "RPBE": 0.53}, "agreement": "The slab's 3 methods with dispersion span 0.74 eV, or 43% of r²SCAN+rVV10's value.", "zero_point_term_to_add_eV": {"r²SCAN+rVV10": -0.06}}, {"quantity": "reverse barrier", "definition": "The energy of the saddle less that of the path's end.", "eV": {"r²SCAN+rVV10": 0.14, "HSE06-D3(BJ)": 0.17, "rev-vdW-DF2": 0.08, "RPBE": -0.16}, "agreement": "The slab's 3 methods with dispersion span 0.09 eV, or 64% of r²SCAN+rVV10's value. RPBE, without dispersion, has the opposite sign to r²SCAN+rVV10.", "zero_point_term_to_add_eV": {"r²SCAN+rVV10": -0.01}}, {"quantity": "largest rise", "definition": "Each method's own largest rise from one state to a later one, between the reactants and the products, among the states that it calculated. In r²SCAN+rVV10 it's from the surface before the step to the products apart.", "eV": {"r²SCAN+rVV10": 2.38, "HSE06-D3(BJ)": 2.89, "rev-vdW-DF2": 1.84, "RPBE": 0.69}, "agreement": "The slab's 3 methods with dispersion span 1.05 eV, or 44% of r²SCAN+rVV10's value.", "zero_point_term_to_add_eV": {"r²SCAN+rVV10": -0.05}}, {"quantity": "reaction energy", "definition": "The energy of the products apart less that of the surface before the step. It's negative where the step releases energy. The surface after is the lowest of 2 relaxed forms.", "eV": {"r²SCAN+rVV10": 2.38, "HSE06-D3(BJ)": 2.89, "rev-vdW-DF2": 1.84, "RPBE": 0.41}, "agreement": "The slab's 3 methods with dispersion agree on the sign, and span 1.05 eV, or 44% of r²SCAN+rVV10's value. RPBE, without dispersion, has the same sign as r²SCAN+rVV10.", "zero_point_term_to_add_eV": {"r²SCAN+rVV10": -0.05}}, {"quantity": "reaction energy before anything leaves", "definition": "The energy of the path's end less that of the surface before the step.", "eV": {"r²SCAN+rVV10": 1.61, "HSE06-D3(BJ)": 1.73, "rev-vdW-DF2": 1.08, "RPBE": 0.69}, "agreement": "The slab's 3 methods with dispersion agree on the sign, and span 0.65 eV, or 40% of r²SCAN+rVV10's value. RPBE, without dispersion, has the same sign as r²SCAN+rVV10.", "zero_point_term_to_add_eV": {"r²SCAN+rVV10": -0.06}}, {"quantity": "desorption energy of what leaves", "definition": "The energy of the products apart less that of the path's end. It includes the surface's relaxation afterwards, and no barrier to it was searched for.", "eV": {"r²SCAN+rVV10": 0.78, "HSE06-D3(BJ)": 1.15, "rev-vdW-DF2": 0.76, "RPBE": -0.28}, "agreement": "The slab's 3 methods with dispersion agree on the sign, and span 0.39 eV, or 50% of r²SCAN+rVV10's value. RPBE, without dispersion, has the opposite sign to r²SCAN+rVV10.", "zero_point_term_to_add_eV": {"r²SCAN+rVV10": 0.0}}], "rate_constants": {"about": "log₁₀ of rates in s⁻¹ over one saddle at one site, by harmonic transition-state theory. Each takes its method's energies, and r²SCAN+rVV10's quantum vibrations of the atoms that the zero-point terms cover, with those under 50 cm⁻¹ raised to that. The spread is that of the methods with dispersion. It isn't the whole error, since tunnelling, other paths, anharmonic motion and the other atoms' entropy are left out. None is given where a barrier is too low for the theory, or from a molecule that the method binds by under 3kT. They haven't been checked against measurements, and aren't rates of growth or etching.", "tables": [{"of": "From the surface before the step over the saddle. The products lie above this saddle, so the whole step can be far slower.", "rates": [{"celsius": 25, "log10_per_second": {"r²SCAN+rVV10": -15.0, "HSE06-D3(BJ)": -17.6, "rev-vdW-DF2": -5.1, "RPBE": 5.6}, "spread_in_decades": 12.5}, {"celsius": 250, "log10_per_second": {"r²SCAN+rVV10": -2.5, "HSE06-D3(BJ)": -4.0, "rev-vdW-DF2": 3.1, "RPBE": 9.2}, "spread_in_decades": 7.1}, {"celsius": 600, "log10_per_second": {"r²SCAN+rVV10": 4.2, "HSE06-D3(BJ)": 3.3, "rev-vdW-DF2": 7.6, "RPBE": 11.2}, "spread_in_decades": 4.3}]}, {"of": "Backwards from the path's end over the saddle.", "rates": [{"celsius": 25, "log10_per_second": {"r²SCAN+rVV10": 10.1, "HSE06-D3(BJ)": 9.6, "rev-vdW-DF2": 11.0, "RPBE": null}, "spread_in_decades": 1.4}, {"celsius": 250, "log10_per_second": {"r²SCAN+rVV10": 11.1, "HSE06-D3(BJ)": 10.9, "rev-vdW-DF2": 11.6, "RPBE": null}, "spread_in_decades": 0.7}, {"celsius": 600, "log10_per_second": {"r²SCAN+rVV10": 11.7, "HSE06-D3(BJ)": 11.5, "rev-vdW-DF2": 12.0, "RPBE": null}, "spread_in_decades": 0.5}]}]}, "notes": ["A separate search over sites and conformers found no product of this equation alone that lies more than 0.05 eV below this path's."], "states": {"about": "All of these are r²SCAN+rVV10's, unless a key names another method. An atom's number is its place in the cell, and a bonded neighbour is any atom within about 1.3 times the sum of the covalent radii, which at a saddle can be a mere contact. Energies count from the surface before the step, with any arriving gas far away. An imaginary wavenumber is from DFT's curvature along a direction that the optimiser's model gave, so its size is roughly a lower limit. Stiff vibrations are the harmonic ones above 1300 cm⁻¹, of the atoms around the reacting bonds alone. A slab's gap and edges are those of the whole thin slab at its k-points, surface states and underside included, so they aren't the material's own. Those points omit Γ, so they can overstate even the slab's gap, and serve only to compare states. Where a molecule has no bound empty level, its LUMO is a state of its box. The dipole is the whole cell's, and is positive where its positive end is on top. Bader's charges are left out where their basins were doubtful, and on a slab with covalent bonds between like atoms, where their signs can mislead. Hirshfeld's are on another scale, and are usually several times smaller. ", "in_order": [{"state": "the surface before the step", "is": "a minimum", "energy_eV": 0.0, "lengths_Å": {"Ge49–Ge41": 2.46, "Ge49–Ge42": 2.46, "Ge41–Ge42": 4.11}, "stiff_vibrations_per_cm": [2092, 2093], "bonded_neighbours_Å": {"Ge41": "Ge36 2.44, Ge56 2.44, Ge49 2.46, Ge33 2.50", "Ge42": "Ge50 2.45, Ge49 2.46, Ge34 2.47, Ge37 2.47", "Ge49": "Ge41 2.46, Ge42 2.46, I80 2.56, I81 2.57"}, "hirshfeld_charges_e": {"Ge41": -0.01, "Ge42": 0.0, "Ge49": 0.11}, "gap_eV": {"r²SCAN+rVV10": 1.49, "HSE06-D3(BJ)": 1.85}, "band_edges_from_the_vacuum_eV": {"r²SCAN+rVV10": {"highest_filled": -5.18, "lowest_empty": -3.69}, "HSE06-D3(BJ)": {"highest_filled": -5.37, "lowest_empty": -3.52}}, "dipole_e_Å": -0.21}, {"state": "the path's start", "is": "a minimum", "energy_eV": 0.0, "lengths_Å": {"Ge49–Ge41": 2.46, "Ge49–Ge42": 2.46, "Ge41–Ge42": 4.11}}, {"state": "the saddle", "is": "a saddle", "energy_eV": 1.74, "lengths_Å": {"Ge49–Ge41": 3.46, "Ge49–Ge42": 5.1, "Ge41–Ge42": 3.23}, "stiff_vibrations_per_cm": [1932, 2070], "bonded_neighbours_Å": {"Ge41": "Ge36 2.46, Ge33 2.49, Ge56 2.57", "Ge42": "Ge37 2.45, Ge34 2.49, Ge50 2.56", "Ge49": "I80 2.59, I81 2.59"}, "hirshfeld_charges_e": {"Ge41": 0.0, "Ge42": 0.03, "Ge49": 0.22}, "gap_eV": {"r²SCAN+rVV10": 0.46, "HSE06-D3(BJ)": 0.73}, "dipole_e_Å": -0.46}, {"state": "the path's end", "is": "a minimum", "energy_eV": 1.61, "lengths_Å": {"Ge49–Ge41": 3.89, "Ge49–Ge42": 6.36, "Ge41–Ge42": 3.23}, "stiff_vibrations_per_cm": [1837, 2073], "bonded_neighbours_Å": {"Ge41": "Ge36 2.46, Ge33 2.50, Ge56 2.57", "Ge42": "Ge37 2.45, Ge34 2.49, Ge50 2.55", "Ge49": "I80 2.60, I81 2.61, Ge56 2.98"}, "hirshfeld_charges_e": {"Ge41": 0.02, "Ge42": 0.03, "Ge49": 0.18}, "gap_eV": {"r²SCAN+rVV10": 0.45, "HSE06-D3(BJ)": 0.72}, "dipole_e_Å": -0.52, "other_bonds_since_the_reactants": "Ge49–Ge56 formed"}, {"state": "the surface after the step", "is": "a minimum", "lengths_Å": {"Ge41–Ge42": 3.27}, "stiff_vibrations_per_cm": [2061, 2063], "bonded_neighbours_Å": {"Ge41": "Ge36 2.45, Ge33 2.49, Ge56 2.56", "Ge42": "Ge37 2.45, Ge34 2.49, Ge50 2.56"}, "hirshfeld_charges_e": {"Ge41": 0.01, "Ge42": 0.01}, "gap_eV": {"r²SCAN+rVV10": 0.47, "HSE06-D3(BJ)": 0.73}, "band_edges_from_the_vacuum_eV": {"r²SCAN+rVV10": {"highest_filled": -5.07, "lowest_empty": -4.61}, "HSE06-D3(BJ)": {"highest_filled": -5.23, "lowest_empty": -4.5}}, "dipole_e_Å": -0.08}, {"state": "the leaving gas", "is": "a molecule of GeI₂", "bonded_neighbours_Å": {"Ge49": "I81 2.56, I80 2.56"}, "hirshfeld_charges_e": {"Ge49": 0.25}, "homo_lumo_gap_eV": {"r²SCAN+rVV10": 2.62, "HSE06-D3(BJ)": 3.25}}]}, "structures": {"about": "Positions in Å of the reacting groups and the atoms that hold them, with the vacuum along +z. The minima and saddles are r²SCAN+rVV10's. The slab is periodic in its plane, so two bonded atoms may be printed a cell apart.", "the path's start": "Ge33 2.80 5.69 12.75; Ge34 5.62 8.55 12.70; Ge36 5.72 2.85 12.51; Ge37 8.41 5.61 12.58; Ge41 4.29 4.13 14.01; Ge42 7.11 7.12 14.04; Ge49 5.70 5.60 15.38; Ge50 9.01 8.00 15.31; Ge56 3.34 2.29 15.30; I80 3.94 6.55 16.98; I81 7.27 4.72 17.20", "the saddle": "Ge33 2.83 5.69 12.73; Ge34 5.62 8.47 12.73; Ge36 5.71 2.91 12.50; Ge37 8.40 5.60 12.50; Ge41 4.58 4.47 14.02; Ge42 6.87 6.75 14.03; Ge49 2.90 5.34 16.92; Ge50 8.83 7.82 15.27; Ge56 3.52 2.47 15.23; I80 1.61 4.71 19.06; I81 5.23 5.93 17.89", "the path's end": "Ge33 2.84 5.68 12.75; Ge34 5.63 8.46 12.72; Ge36 5.71 2.91 12.50; Ge37 8.42 5.58 12.51; Ge41 4.60 4.47 14.05; Ge42 6.88 6.75 14.02; Ge49 1.61 4.23 16.53; Ge50 8.82 7.86 15.25; Ge56 3.55 2.42 15.18; I80 0.40 2.99 18.48; I81 3.31 5.78 17.76"}, "notes_on_the_results": {"doubts": ["At the saddle none of the step's own bonds is clearly forming or breaking: each is either well beyond a bond's length or little changed by the unstable mode, in which I81 moves most. So it's either a very loose saddle or that of another motion on the way, such as a group's turning. Values that rest on it are this path's, and a better path may lie lower."]}, "run_times": ["r²SCAN+rVV10 relaxation in VASP, with the learned potential PET-MAD choosing the steps, 8 runs (79 to 82 atoms): 316 to 1,167 s each on 32 vCPUs (AMD EPYC, Intel Xeon).", "r²SCAN+rVV10 single point in VASP, after a rough start in RPBE, 12 runs (79 to 82 atoms): 270 to 2,527 s each on 32 vCPUs (AMD EPYC, Intel Xeon).", "search for the lowest product with the learned potential PET-MAD and D3(BJ), 2 runs (82 atoms): 101 to 181 s each on 16 vCPUs (AMD EPYC).", "r²SCAN+rVV10 relaxation of a molecule in VASP, with the learned potential PET-MAD choosing the steps, 2 runs (2 to 3 atoms): 52 to 177 s each on 8 vCPUs (AMD EPYC).", "r²SCAN+rVV10 single point of a molecule in VASP, after a rough start in RPBE, 2 runs (2 to 3 atoms): 125 to 198 s each on 8 vCPUs (AMD EPYC).", "relaxations with the learned potential PET-MAD and D3(BJ) (82 atoms): 88 s on 8 vCPUs (AMD EPYC).", "search for the step's paths with the learned potential PET-MAD and D3(BJ) (82 atoms): 1,341 s on 16 vCPUs (AMD EPYC).", "starts for a second search with the learned potential PET-MAD and D3(BJ) (82 atoms): 192 s on 8 vCPUs (AMD EPYC).", "searches for saddles and their ends with a learned potential, and not DFT (82 atoms): 54 s on one shared H100.", "single points on a second search's paths with the learned potential PET-MAD and D3(BJ) (82 atoms): 35 s on 4 vCPUs (Intel Xeon).", "r²SCAN+rVV10 search for saddles and their ends in VASP, with the learned potential PET-MAD choosing the steps, 2 runs (82 atoms): 8,762 to 10,098 s each on 32 vCPUs (Intel Xeon).", "first guesses at the step's saddles with the learned potential PET-MAD and D3(BJ) (82 atoms): 180 s on 16 vCPUs (AMD EPYC).", "relaxations with a learned potential, and not DFT (79 atoms): 7 s on one shared H100.", "checks of the proposed structures with the learned potential PET-MAD and D3(BJ) (82 atoms): 21 s on 8 vCPUs (AMD EPYC).", "rev-vdW-DF2 single point of a molecule in VASP, after a rough start in RPBE (3 atoms): 133 s on 8 vCPUs (Intel Xeon).", "RPBE single point of a molecule in VASP, after a rough start in RPBE (3 atoms): 73 s on 8 vCPUs (Intel Xeon).", "HSE06-D3(BJ) single point of a molecule in VASP, after a rough start in RPBE (3 atoms): 104 s on 8 vCPUs (Intel Xeon).", "rev-vdW-DF2 single point in VASP, after a rough start in RPBE, 4 runs (79 to 82 atoms): 405 to 1,492 s each on 16 vCPUs (AMD EPYC, Intel Xeon).", "RPBE single point in VASP, after a rough start in RPBE, 4 runs (79 to 82 atoms): 163 to 1,087 s each on 16 vCPUs (AMD EPYC, Intel Xeon).", "HSE06-D3(BJ) single point in VASP, after a rough start in RPBE, 4 runs (79 to 82 atoms): 622 to 2,091 s each on 32 vCPUs (AMD EPYC, Intel Xeon).", "r²SCAN+rVV10 force constants by finite differences in VASP, 4 runs (79 to 82 atoms): 5,103 to 12,482 s each on 32 vCPUs (AMD EPYC).", "r²SCAN+rVV10 force constants by finite differences in VASP (3 atoms): 714 s on 8 vCPUs (Intel Xeon)."]}